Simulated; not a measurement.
{"formula": "V5Mo4Re", "space_group": "P4/mmm", "property": "relaxed structure and formation energy", "method": {"name": "r²SCAN", "program": "dft", "known_error": "On alloys and other crystals with few anions or none in our tests, it missed measured formation enthalpies by 0.05 eV per atom and volumes by 1.5% on average. Its competing phases and elements may have used any of our builds. Put on one zero, their energies agreed within 0.13 meV per atom in nine of ten, but about one magnetic run in fifty ended in another state."}, "notes": ["A learned potential took the relaxation's first steps, and DFT finished it. No distortion of lower symmetry was looked for, except any that an order of spins or orbitals brings, so the crystal may be unstable against one.", "The values with spin–orbit coupling rest on a further run, with no atom moved. All the others leave it out.", "The hull is built from a list of measured and predicted phases of these elements, in the same method. Most of those were relaxed by a learned potential and then loosely by DFT, which in a few left the potential's cell as it was.", "In our tests the cohesive energies of 22 transition metals missed by 0.4 eV per atom on average, and a compound carries its elements' errors in proportion.", "The states at the Fermi level are averaged over about 0.1 eV.", "A label such as V1 counts that element's sites, in the structure's order.", "The formation energy is relative to bcc V, bcc Mo and hcp Re.", "Our list of phases has no other structure of this formula, so none was compared."], "values": {"formation_energy_eV_per_atom": -0.204, "energy_above_hull_meV_per_atom": 9, "cohesive_energy_eV_per_atom": 5.55, "band_gap_eV": 0.0, "states_at_fermi_level_per_eV_per_atom": 0.54, "unenhanced_sommerfeld_coefficient_mJ_per_K2_per_mol_of_atoms": 1.28, "density_g_per_cm3": 9.66, "volume_Å3_per_atom": 14.18, "magnetic_order": "none", "formation_energy_with_spin_orbit_eV_per_atom": -0.199, "band_gap_with_spin_orbit_eV": 0.0, "states_at_fermi_level_with_spin_orbit_per_eV_per_atom": 0.54, "dimensions_of_bonding": 3, "is_polar": false, "nearest_neighbours_Å": {"V–Re": 2.63, "V–Mo": 2.64}, "neighbours": {"V1": "8 Mo at 2.65 Å and 6 V (4 at 3.05 and 2 at 3.07 Å)", "V2": "8 Mo (4 at 2.64 and 4 at 2.65 Å) and 6 V (4 at 3.05, 1 at 3.06 and 1 at 3.07 Å)", "V3": "4 Re at 2.63 Å, 4 Mo at 2.65 Å and 6 V (1 at 3.00, 4 at 3.05 and 1 at 3.06 Å)", "Mo1": "8 V at 2.65 Å and 6 Mo (4 at 3.05 and 2 at 3.07 Å)", "Mo2": "8 V (4 at 2.64 and 4 at 2.65 Å), 1 Re at 3.04 Å and 5 Mo (4 at 3.05 and 1 at 3.07 Å)", "Re": "8 V at 2.63 Å, 2 Mo at 3.04 Å and 4 Re at 3.05 Å"}, "lowest_mixture_of_other_formulas": [{"formula": "V2Mo3", "space_group": "R-3m", "share_of_atoms": 0.5, "formation_energy_eV_per_atom": -0.137, "structure_is_from": "Alexandria"}, {"formula": "V3MoRe", "space_group": "Cmcm", "share_of_atoms": 0.5, "formation_energy_eV_per_atom": -0.289, "structure_is_by_analogy": true}], "energy_above_that_mixture_meV_per_atom": 9}, "structure": {"cell": {"a": 3.047, "c": 15.272}, "sites": [["V", "1a", 0, 0, 0], ["V", "2g", 0, 0, 0.2011], ["V", "2g", 0, 0, 0.4018], ["Mo", "2h", 0.5, 0.5, 0.1005], ["Mo", "2h", 0.5, 0.5, 0.3012], ["Re", "1d", 0.5, 0.5, 0.5]], "relaxed_in": "r²SCAN", "before_relaxation": {"source": "a calculated one from the Alexandria database", "space_group": "P4/mmm", "cell": {"a": 3.065, "c": 15.34}, "sites": [["V", "1a", 0, 0, 0], ["V", "2g", 0, 0, 0.2009], ["V", "2g", 0, 0, 0.4015], ["Mo", "2h", 0.5, 0.5, 0.1004], ["Mo", "2h", 0.5, 0.5, 0.301], ["Re", "1d", 0.5, 0.5, 0.5]]}}, "notes_on_the_results": {"notes": ["The relaxed crystal is itself among the listed phases, one from Alexandria.", "No lower state came from starting with parallel or opposed spins."]}, "run_times": {"relaxation_and_ground_state": ["The learned potential PET-OMat, first guess at the structure, which DFT may not use (10 atoms): 13 s on 4 vCPUs (AMD EPYC).", "r²SCAN single point, 11 runs (10 atoms): from 5 s (256 k-points, light settings) to 13 s (256 k-points, spin-polarised, light settings) on 4 vCPUs (AMD EPYC), summing to 97 s.", "r²SCAN single point, 6 runs (20 atoms, 128 k-points, spin-polarised, light settings): 11 to 53 s each on 16 vCPUs (Intel Xeon), summing to 2.8 min.", "r²SCAN relaxation (10 atoms, 288 k-points, 4 steps): 10 s on 4 vCPUs (AMD EPYC).", "r²SCAN relaxation (10 atoms, 676 k-points, 4 steps): 34 s on 16 vCPUs (Intel Xeon).", "r²SCAN single point with band energies (10 atoms, 324 k-points, bands at 162 k-points): 10 s on 16 vCPUs (Intel Xeon).", "r²SCAN single point with density of states (10 atoms, 162 k-points, 1,296-point k-mesh for the density of states): 9 s on 4 vCPUs (AMD EPYC).", "r²SCAN+SOC single point with density of states (10 atoms, 162 k-points, 1,296-point k-mesh for the density of states): 26 s on 16 vCPUs (Intel Xeon).", "Together these used 73 vCPU-minutes."]}}